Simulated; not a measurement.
{"formula": "Rh3InC", "space_group": "Pm-3m", "property": "optical response and colour of a metal", "method": {"name": "r²SCAN", "program": "dft", "known_error": "In our tests on 21 metals, its reflectance near 633 nm missed the measured one by 4 percentage points in the median, but by 19 to 28 in copper, TiN and AuAl₂, and in an earlier test by 38 in VN."}, "notes": ["The spectrum is that of independent particles, without local fields or spin–orbit coupling. The free electrons' damping isn't calculated, but taken as 0.1 eV. The transitions between bands are smeared by 0.1 eV, and their lifetimes, which would smooth peaks and dips, are left out.", "A reflectance is a flat surface's at normal incidence, and the colour is that of its mirror reflection in daylight. They and ε are means over polarisations. The film is free-standing and has that mean ε, and the sunlight is AM1.5G. The sphere is far smaller than the wavelength, and a value for a range is a mean over photon energy. The dip is the lowest clear local minimum from 390 to 750 nm, and its place is only rough."], "caution": "Some of these results are doubtful; see the notes after them.", "structure": {"cell": {"a": 4.083}, "sites": [["Rh", "3c", 0, 0.5, 0.5], ["In", "1a", 0, 0, 0], ["C", "1b", 0.5, 0.5, 0.5]], "relaxed_in": "r²SCAN", "starting_structure": "a calculated one from the Open Quantum Materials Database"}, "values": {"unscreened_plasma_energy_of_free_electrons_eV": null, "lowest_plasmon_eV": null, "interband_onset_eV": null, "reflectance_percent": {"450 nm": 54, "550 nm": 51, "633 nm": 58, "650 nm": 60}, "permittivity_at_633_nm": {"ε1": -1.7, "ε2": 25}, "dip_in_reflectance": {"wavelength_nm": 520, "reflectance_percent": 48}, "interband_ε2": {"0.5 eV": 33, "0.75 eV": 52, "1 eV": 36, "1.25 eV": 32, "1.5 eV": 27, "2 eV": 24, "3 eV": 13, "5 eV": 9.3}, "plasmonic_quality_−ε1/ε2_at_633_nm": 0.07, "colour_CIELAB": {"L*": 78, "a*": 6, "b*": 0, "C*": 6}, "sunlight_absorbed_by_an_opaque_piece_percent": 44, "daylight_through_a_10_nm_film_percent": 23, "absorption_of_a_small_sphere_in_water_um2_per_um3": {"400 to 700 nm": 14, "700 to 1350 nm": 3.7}, "mean_interband_ε2_from_800_to_2500_nm": 37}, "ground_state": {"method": "r²SCAN", "program": "dft", "energy_above_hull_meV_per_atom": 32, "magnetic_order": "none"}, "notes_on_the_results": {"notes": ["In this method it is a semimetal, whose few free carriers depend on how the Fermi level is smeared. Their plasma energy comes out about 1.2 eV, which is too rough to count as a value, and the plasmon gets none either.", "Up to 8 eV, the mean ε₂ of the transitions between bands has local peaks of 56 at 0.8 eV and 12 at 5.9 eV. It is already over 1 at 0.3 eV, the lowest energy that is looked at, so no onset is given.", "Between 0.5 and 5 eV, a small sphere of it in water absorbs with its most prominent peak at 4.24 eV, where its cross-section for each volume is 39 μm² per μm³ and ε is 1.9 + 7.7i. The sphere's plasmon needs ε₁ near −3.5 and a small ε₂.", "The remaining notes are on the crystal's structure and ground state.", "The ground state's bands, in r²SCAN, touch or overlap only slightly, and that functional can close a real gap."]}, "run_times": {"this_property": ["r²SCAN single point with independent-particle optics (5 atoms, 864 k-points, 73 bands, k·p interpolation between the k-points): 22 s on 4 vCPUs (AMD EPYC)."]}}